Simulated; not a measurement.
{"material": "amorphous Ta₉₅Zr₅ oxide", "family": "amorphous high-κ oxides", "design": {"base": "Ta", "second": "Zr", "second_percent": 5, "third": null, "third_percent": 0, "fourth": null, "fourth_percent": 0, "nitrogen": 0}, "nominal_atomic_percent": {"O": 71.22, "Ta": 27.34, "Zr": 1.44}, "method": "One cell of this glass, which learned potentials quenched from the melt and DFT then relaxed. One cell's values scatter about the glass's. Springs kept the hot anions from pairing. So fast a quench leaves more disorder than a real glass has, and the composition may really crystallise or unmix. VASP then calculated the cells in r²SCAN+rVV10 at one k-point, without spin. A cell counts as relaxed if no force is over 0.15 eV/Å. A learned potential proposes how the ions follow a strain or a field, and directions in which it slides are pinned. That can leave one cell's modulus a fifth too high. The moduli are Voigt's averages, an upper bound. Neighbours are counted within 1.32 times the cation's usual distance to its three nearest anions, and their means are over the cations. The mean bond length averages each kind of bond's median. The formation energy is from the elements' crystals and molecules, whose runs had their own cutoff and k-meshes, with no correction. The electrons' responses are plain r²SCAN's. The spectrum is of independent electrons on a finer mesh, with the empty bands raised by HSE06's shift. Tauc's line is fitted where α is 30,000 to 200,000 per cm, and no gap is given where it ends well below the cells' lowest transitions. The index is at 633 nm, from ε∞ in a finite field, with that spectrum's dispersion.", "check_against_measurements": {"summary": "Against measurements on dense films and bulk glasses of oxides and oxynitrides, this method's mean error, and its root-mean-square error in a change, were: density 1% low and 5% (45 cases); Young's modulus 18% low and 21% (29 cases); index 1% high and 3% (34 cases); dielectric constant κ 3% low and 37% (76 cases); Tauc gap 13% low and 23% (31 cases, and 1 with no value). Over amorphous materials of all sorts, they were 1% high and 2% for 50 bond lengths, and 1% high and 13% for 53 coordination numbers. No formation energy or thermal conductivity was compared.", "properties": {"density": {"bar": "met", "least_change_taken_as_resolved": "12%"}, "Young's modulus": {"bar": "missed, with an error in a change of 21% (23% among films), against a bar of 11% and 64% for predicting no change", "least_change_taken_as_resolved": "26%"}, "refractive index": {"bar": "missed, with an error in a change of 4.1% among films, against a bar of 3.5% and 19% for predicting no change", "least_change_taken_as_resolved": "7%"}, "dielectric constant κ": {"bar": "missed, with an error in a change of 37% (45% among films), against a bar of 15% and 90% for predicting no change", "least_change_taken_as_resolved": "57%"}, "Tauc gap": {"bar": "missed, with an error in a change of 23%, against a bar of 9% and 39% for predicting no change", "least_change_taken_as_resolved": "26%"}, "mean bond length": {"bar": "missed, with an error in a change of 2.7% among films, against a bar of 2% and 22% for predicting no change", "least_change_taken_as_resolved": "4%"}, "mean coordination number": {"bar": "missed, with an error in a change of 13% (15% among films), against a bar of 10% and 69% for predicting no change", "least_change_taken_as_resolved": "17%"}}}, "atoms_in_the_cell": {"O": 69, "Ta": 26, "Zr": 2}, "density_g_per_cm3": 7.523, "youngs_modulus_gpa": 106.818, "mean_coordination": 5.75, "mean_bond_length_angstrom": 1.976, "formation_energy_ev_per_atom": -3.073, "static_dielectric_constant": 20.059, "refractive_index": 2.132, "tauc_gap_ev": 4.674, "bulk_modulus_gpa": 81.906, "shear_modulus_gpa": 41.64, "electronic_dielectric_constant": 4.357, "hse06_gap_between_levels_at_gamma_ev": 4.604, "failures": [], "structure_from_the_learned_potential": {"cubic_cell_side_angstrom": 11.025, "positions_angstrom": {"O": [[9.835, 4.213, 3.985], [4.682, 0.498, 4.196], [8.399, 8.861, 2.201], [0.181, 8.814, 4.483], [6.044, 7.453, 1.437], [3.522, 9.644, 8.062], [8.58, 1.312, 8.023], [4.868, 9.241, 2.55], [5.593, 2.495, 0.048], [4.262, 7.133, 7.549], [3.82, 8.541, 11.022], [0.231, 9.58, 2.009], [9.825, 2.067, 5.577], [9.544, 8.241, 8.401], [6.734, 9.754, 7.136], [1.695, 9.88, 10.048], [1.38, 2.634, 4.877], [0.298, 7.738, 10.81], [7.964, 5.815, 2.047], [8.003, 3.853, 6.858], [10.325, 2.487, 8.975], [2.436, 6.202, 9.265], [8.336, 1.378, 3.497], [2.892, 1.223, 9.744], [10.69, 5.097, 0.781], [6.193, 3.947, 2.07], [6.933, 10.104, 4.105], [10.954, 5.888, 9.012], [4.263, 0.087, 0.428], [7.914, 10.379, 9.218], [8.229, 1.566, 10.864], [4.184, 2.435, 6.658], [6.065, 1.095, 2.211], [3.376, 4.006, 4.655], [5.961, 2.893, 4.392], [6.753, 1.233, 6.125], [6.826, 7.742, 9.72], [1.557, 2.189, 7.715], [10.713, 10.692, 8.473], [6.153, 2.372, 8.347], [0.139, 1.118, 10.748], [5.655, 5.191, 5.065], [5.535, 5.106, 7.483], [2.437, 6.296, 0.834], [7.557, 4.536, 10.799], [1.325, 5.331, 3.317], [6.77, 7.361, 4.416], [10.988, 0.574, 3.837], [10.939, 4.236, 6.96], [8.945, 3.235, 1.899], [2.316, 9.966, 5.292], [2.336, 8.109, 2.887], [1.452, 3.845, 10.383], [2.542, 4.854, 7.082], [5.252, 5.908, 10.341], [10.418, 6.997, 2.627], [4.627, 8.319, 5.495], [8.772, 7.241, 0.155], [3.891, 3.724, 9.152], [7.237, 7.197, 7.04], [5.24, 0.19, 9.075], [2.538, 0.141, 2.631], [3.519, 3.362, 2.274], [2.144, 7.134, 5.631], [0.472, 2.712, 2.432], [10.759, 6.391, 5.566], [9.843, 9.871, 10.741], [4.363, 6.065, 2.793], [1.238, 8.229, 7.756]], "Ta": [[6.74, 8.554, 3.068], [7.074, 6.441, 0.213], [4.406, 0.045, 2.334], [3.598, 7.452, 1.677], [7.352, 3.029, 0.828], [0.193, 9.03, 9.129], [0.751, 7.066, 4.205], [9.639, 5.179, 2.35], [1.919, 3.582, 3.274], [4.698, 2.078, 9.578], [1.134, 10.237, 3.581], [4.895, 4.325, 3.37], [9.601, 2.99, 7.151], [6.828, 0.452, 7.921], [7.72, 8.547, 8.344], [3.03, 8.714, 6.459], [4.201, 5.613, 8.862], [0.949, 5.799, 10.573], [9.503, 0.693, 9.758], [5.671, 6.792, 6.129], [9.967, 2.265, 3.652], [3.524, 10.078, 9.963], [9.958, 8.562, 1.097], [2.513, 3.127, 6.378], [6.544, 0.971, 4.155], [1.186, 2.206, 9.62]], "Zr": [[0.884, 6.057, 7.24], [6.059, 3.408, 6.407]]}}, "structure_relaxed_by_dft": {"cubic_cell_side_angstrom": 10.976, "positions_angstrom": {"O": [[9.777, 4.126, 3.992], [4.753, 0.763, 3.963], [8.326, 8.848, 2.155], [0.227, 8.8, 4.452], [5.895, 7.401, 1.494], [3.461, 9.563, 8.016], [8.517, 1.265, 8.044], [4.928, 9.383, 2.439], [5.452, 2.76, 10.976], [4.225, 7.075, 7.489], [3.889, 8.645, 0.009], [0.242, 9.494, 1.956], [9.927, 1.858, 5.801], [9.516, 8.151, 8.389], [6.694, 9.616, 7.102], [1.681, 9.815, 10.027], [1.194, 2.732, 4.819], [0.292, 7.683, 10.749], [7.884, 5.887, 2.134], [7.952, 3.763, 6.81], [10.193, 2.512, 9.08], [2.373, 6.13, 9.144], [8.509, 1.472, 3.583], [2.8, 1.161, 9.61], [10.708, 5.109, 0.875], [6.162, 4.096, 2.054], [6.894, 10.155, 4.0], [10.863, 5.786, 9.027], [4.406, 0.386, 0.235], [7.832, 10.265, 9.191], [8.09, 1.477, 10.828], [4.115, 2.372, 6.669], [6.288, 1.344, 2.072], [3.362, 3.747, 4.593], [6.082, 2.973, 4.377], [6.74, 1.188, 6.063], [6.774, 7.589, 9.702], [1.409, 2.172, 7.682], [10.646, 10.668, 8.46], [6.107, 2.303, 8.324], [0.115, 1.072, 10.768], [5.492, 5.174, 5.103], [5.562, 5.075, 7.534], [2.468, 6.347, 0.786], [7.433, 4.507, 10.766], [1.367, 5.363, 3.326], [6.753, 7.357, 4.425], [0.195, 0.492, 3.813], [10.845, 4.23, 6.951], [8.814, 3.353, 1.72], [2.398, 9.9, 5.196], [2.435, 8.248, 2.806], [1.47, 3.797, 10.413], [2.506, 4.796, 6.971], [5.089, 5.887, 10.401], [10.33, 6.973, 2.642], [4.622, 8.288, 5.441], [8.72, 7.137, 0.163], [3.8, 3.664, 9.071], [7.273, 7.075, 7.024], [5.164, 0.142, 8.921], [2.636, 0.151, 2.427], [3.531, 3.41, 2.176], [2.091, 7.079, 5.587], [0.463, 2.716, 2.416], [10.594, 6.398, 5.621], [9.765, 9.787, 10.704], [4.253, 6.07, 2.873], [1.21, 8.187, 7.725]], "Ta": [[6.7, 8.527, 3.034], [7.003, 6.292, 0.271], [4.488, 0.216, 2.173], [3.676, 7.468, 1.636], [7.196, 2.854, 0.888], [0.181, 8.983, 9.118], [0.616, 7.005, 4.237], [9.509, 5.055, 2.352], [1.928, 3.614, 3.186], [4.636, 2.025, 9.555], [1.32, 10.048, 3.431], [4.877, 4.339, 3.347], [9.552, 2.949, 7.241], [6.788, 0.377, 7.858], [7.685, 8.418, 8.344], [3.013, 8.619, 6.401], [4.172, 5.548, 8.842], [0.962, 5.742, 10.561], [9.426, 0.611, 9.772], [5.674, 6.776, 6.11], [10.227, 2.167, 3.926], [3.503, 10.095, 9.854], [9.896, 8.412, 1.102], [2.432, 3.059, 6.347], [6.684, 1.082, 4.113], [1.117, 2.177, 9.622]], "Zr": [[0.851, 6.019, 7.273], [5.997, 3.384, 6.429]]}}, "run_times": ["melt and quench on the learned potential PET-MAD-S 1.6 (with VASP's single points, to correct its pressure), 6 runs (97 to 101 atoms): 3,800 to 7,905 s each on 4 vCPUs (AMD EPYC, Intel Xeon).", "r²SCAN+rVV10 relaxation in VASP, 6 runs (97 to 101 atoms): 589 to 2,850 s each on 16 vCPUs (AMD EPYC).", "r²SCAN response to a field in VASP, 4 runs (97 to 101 atoms): 1,577 to 2,350 s each on 16 vCPUs (AMD EPYC, Intel Xeon).", "r²SCAN+rVV10 force constants in VASP, 4 runs (97 to 101 atoms): 547 to 622 s each on 16 vCPUs (AMD EPYC, Intel Xeon).", "r²SCAN+rVV10 elastic constants in VASP, 6 runs (97 to 101 atoms): 832 to 1,619 s each on 16 vCPUs (AMD EPYC, Intel Xeon).", "HSE06 levels in VASP, 4 runs (97 to 101 atoms): 221 to 352 s each on 16 vCPUs (AMD EPYC, Intel Xeon).", "r²SCAN optical spectrum in VASP, 4 runs (97 to 101 atoms): 411 to 1,029 s each on 16 vCPUs (AMD EPYC, Intel Xeon).", "r²SCAN response to a field in VASP (again, by damped steps, as the Born charges had missed their sum rule) (97 atoms): 4,244 s on 16 vCPUs (AMD EPYC)."]}